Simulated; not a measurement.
{"formula": "Y5Ge3", "space_group": "P6_3/mcm", "property": "core-level shift in X-ray photoemission", "of": {"line": "Y 3d", "reference": "yttrium, in space group 194"}, "method": {"name": "r²SCAN without spin–orbit coupling, with a core electron lifted to the Fermi level on one atom in a supercell of 96 atoms, and the valence electrons relaxed (ΔSCF). Our own script subtracts the reference crystal's result", "program": "VASP 6.6.1", "known_error": "In our tests on 43 lines of metals it missed the measured shifts by 0.3 eV on average, and Pd's and Pt's in intermetallics were about 0.6 too high."}, "notes": ["The sites of Y are numbered as the structure lists them, and a value without a site is the mean over its atoms.", "A positive shift is a higher binding energy than the reference's. The initial-state part is from the level's depth in the ground state, and the screening part is positive where the hole is screened less well than in the reference. Satellites, vibrations and surfaces are left out.", "The level's depth is from the crystal's own cell, and the screening part from two runs of the supercell with the same settings, with the hole and without. There the hole's atom is a species of its own, and the others may have softer PAW files.", "The reference was calculated at its measured structure."], "structure": {"cell": {"a": 8.497, "c": 6.441}, "sites": [["Y", "4d", "1/3", "2/3", 0], ["Y", "6g", 0.2429, 0, 0.25], ["Ge", "6g", 0.607, 0, 0.25]], "relaxed_in": "r²SCAN", "starting_structure": "a calculated one from the Materials Project"}, "values": {"binding_energy_from_the_fermi_level_eV": 155.99, "binding_energy_shift_eV": 0.19, "initial_state_part_eV": 0.08, "screening_part_eV": 0.11, "binding_energy_from_the_fermi_level_by_site_eV": {"Y1": 155.9, "Y2": 156.06}, "binding_energy_shift_by_site_eV": {"Y1": 0.1, "Y2": 0.26}, "initial_state_part_by_site_eV": {"Y1": 0.03, "Y2": 0.12}, "screening_part_by_site_eV": {"Y1": 0.07, "Y2": 0.14}, "counted_from": "the Fermi level", "reference_counted_from": "the Fermi level"}, "ground_state": {"method": "r²SCAN", "program": "our DFT code", "energy_above_hull_meV_per_atom": 0, "magnetic_order": "none"}, "run_times": {"this_property": ["VASP, r²SCAN ground state with its core levels, 2 runs: 54 s (2 atoms, 3,888 k-points) and 4.7 min (16 atoms, 288 k-points) on 16 vCPUs.", "VASP, r²SCAN ΔSCF core-level binding energy from a ground state and a core-hole run, 3 runs (3×3×3 k-mesh): from 9.4 min (36 atoms) to 62 min (96 atoms) on 16 vCPUs (AMD EPYC), summing to 2.0 h.", "Together these used 34 vCPU-hours.", "Its runs, timed or not, include those on its reference."]}}